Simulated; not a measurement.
{"formula": "NaDyIn2Cl6", "space_group": "R3", "property": "relaxed structure and formation energy", "method": {"name": "r²SCAN+rVV10", "program": "our DFT code"}, "notes": ["A learned potential took the relaxation's first steps, and DFT finished it. No distortion of lower symmetry was looked for, except any that an order of spins or orbitals brings, so the crystal may be unstable against one.", "The hull is built from a list of measured and predicted phases of these elements, in the same method. Most of those were relaxed by a learned potential and then loosely by DFT, which in a few left the potential's cell as it was.", "A label such as In1 counts that element's sites, in the structure's order.", "The formation energy is relative to bcc Na, hcp Dy (taken without spin, though weak 5d moments would lower that metal by about 20 meV per atom in r²SCAN with 4f frozen), fcc In and Cl₂ molecules.", "Our list of phases has no other structure of this formula, so none was compared.", "Dy is calculated as trivalent, with its 4f electrons held in the core, so their moment and levels are left out. Its PAW file is pslibrary's, regenerated with an added f projector that was set by agreement with VASP.", "Holding 4f in the core leaves false steps in formation energy from one lanthanide to the next. The energy above the hull mostly cancels these steps. A frozen 4f shell overstates the lanthanides' contraction. In our r²SCAN tests against measured cells, insulators' volumes were typically 2% too large with Pr or Nd and 1 to 2% too small with Dy to Tm, against 0.5% too large with Y, La or Lu.", "The gap in r²SCAN+rVV10 is usually too narrow, but the 4f levels that are left out, above all Pr's and Tb's, can really lie inside a wide gap, and make the real one narrower still."], "values": {"formation_energy_eV_per_atom": -1.909, "energy_above_hull_meV_per_atom": 25, "band_gap_eV": 3.84, "gap_is_direct": true, "least_direct_gap_eV": 3.84, "density_g_per_cm3": 3.67, "volume_Å3_per_atom": 28.38, "magnetic_order_without_4f_moments": "none", "dimensions_of_bonding": 3, "is_polar": true, "nearest_neighbours_Å": {"Dy–Cl": 2.61, "Na–Cl": 2.7, "In–Cl": 3.19}, "neighbours": {"Na": "6 Cl (3 at 2.70 and 3 at 2.75 Å) [NaCl₆ octahedron, angles 86 to 99°]", "Dy": "6 Cl (3 at 2.61 and 3 at 2.64 Å) [DyCl₆ octahedron, angles 86 to 95°]", "In1": "6 Cl (3 at 3.21 and 3 at 3.23 Å)", "In2": "6 Cl (3 at 3.19 and 3 at 3.28 Å)", "Cl1": "1 Dy at 2.61 Å, 1 Na at 2.75 Å and 2 In at 3.23 and 3.28 Å", "Cl2": "1 Dy at 2.64 Å, 1 Na at 2.70 Å and 2 In at 3.19 and 3.21 Å"}, "lowest_mixture_of_other_formulas": [{"formula": "DyIn2Cl5", "space_group": "Pnma", "share_of_atoms": 0.8, "formation_energy_eV_per_atom": -1.881, "structure_is_by_analogy": true}, {"formula": "NaCl", "space_group": "Fm-3m", "share_of_atoms": 0.2, "formation_energy_eV_per_atom": -2.147, "structure_is_from": "the Materials Project"}], "energy_above_that_mixture_meV_per_atom": 25}, "structure": {"cell": {"a": 7.451, "c": 17.709}, "sites": [["Na", "3a", 0, 0, 0], ["Dy", "3a", 0, 0, 0.4967], ["In", "3a", 0, 0, 0.2673], ["In", "3a", 0, 0, 0.7701], ["Cl", "9b", -0.0016, 0.4273, 0.2403], ["Cl", "9b", 0.0996, 0.7423, 0.0721]], "relaxed_in": "r²SCAN+rVV10", "before_relaxation": {"source": "a calculated one from the Alexandria database", "space_group": "R3", "cell": {"a": 7.551, "c": 18.729}, "sites": [["Na", "3a", 0, 0, 0], ["Dy", "3a", 0, 0, 0.4949], ["In", "3a", 0, 0, 0.2767], ["In", "3a", 0, 0, 0.7817], ["Cl", "9b", 0.0019, 0.4293, 0.2367], ["Cl", "9b", 0.0974, 0.7374, 0.074]]}}, "notes_on_the_results": {"notes": ["Through its 6 Cl, Na shares a face with 1 In, edges with 3 In, and corners with 6 Dy and 3 In. Through its 6 Cl, Dy shares a face with 1 In, edges with 3 In, and corners with 6 Na and 3 In. Through its 6 Cl, In1 shares a face with 1 Dy, edges with 3 Na, and corners with 3 Dy and 6 In (In–Cl–In 106 to 110°). Through its 6 Cl, In2 shares a face with 1 Na, edges with 3 Dy, and corners with 3 Na and 6 In (In–Cl–In 106 to 110°).", "No moments survive from a start with parallel spins.", "The band gap is direct, at the zone-boundary point k = (0, 0, 1.5). The valence bands are as high at a point near k = (0.36, −0.35, 1.41), to within 0.01 eV. Here k is in the reciprocal axes of the conventional cell."], "on_the_method": {"known_error": "On compounds with a large volume per atom in our tests, it missed measured formation enthalpies by 0.06 eV per atom and volumes by 1.7% on average. Its competing phases and elements may have used any of our builds. Put on one zero, their energies agreed within 0.13 meV per atom in nine of ten, but about one magnetic run in fifty ended in another state."}}, "run_times": {"relaxation_and_ground_state": ["The learned potential PET-OMat, first guess at the structure, which DFT may not use (10 atoms): 9 s on 4 vCPUs (AMD EPYC).", "Our DFT code, r²SCAN+rVV10 single point (10 atoms, 3×3×3 k-mesh, spin-polarised): 21 s on 4 vCPUs (Intel Xeon).", "Our DFT code, r²SCAN+rVV10 relaxation (10 atoms, 3×3×3 k-mesh, 8 steps): 36 s on 4 vCPUs (Intel Xeon).", "Our DFT code, r²SCAN+rVV10 relaxation (10 atoms, 5×5×5 k-mesh, 2 steps): 11 s on 16 vCPUs (Intel Xeon).", "Our DFT code, r²SCAN+rVV10 single point with band energies (10 atoms, 50 k-points, bands at 42 k-points): 9 s on 16 vCPUs (Intel Xeon).", "Our DFT code, r²SCAN+rVV10 single point with band energies (10 atoms, 50 k-points, bands at 11 k-points): 19 s on 4 vCPUs (Intel Xeon).", "Together these used 11 vCPU-minutes."]}}